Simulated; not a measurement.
{"formula": "RbCaH3", "space_group": "Pm-3m", "property": "Seebeck coefficient against doping and temperature", "of": {"carriers": "electrons"}, "method": {"name": "Boltzmann equation at a constant relaxation time, on HSE06's bands with spin–orbit coupling, as our own script fitted them to its levels and r²SCAN's", "program": "The DFT code and BoltzTraP2 26.3.1", "known_error": "In our only tests with gaps over 1 eV in r²SCAN, on three oxides and TiCoSb, whose gaps reach 2.2 eV, it fell short of all 14 measured coefficients, typically by a third."}, "notes": ["BoltzTraP2 interpolated the bands from 76 k-points that symmetry leaves distinct, and misses further points near the edges by about 1 meV.", "Each mass is that of one parabolic band with as many electrons and the same conductivity or Seebeck coefficient.", "While one sign of carrier conducts, the coefficient depends on how the relaxation time changes with energy, and not on its length. The second set of values has scattering in proportion to the density of states, which in doped crystals missed measurements by more, nearly always falling short, and sometimes had the wrong sign.", "The highest power factor is sought among the dopings of 10¹⁷ to 10²¹ per cm³ that give the coefficient the carriers' own sign, and leave the Fermi level within 0.5 eV of the gap.", "Doping only moves the Fermi level in the static crystal's bands, which is crude at 10²¹ per cm³. Phonon drag and polarons are left out, and whether the crystal can be so doped or so heated isn't calculated.", "The remaining notes are on the crystal's structure and ground state.", "The gap in r²SCAN is typically 20 to 30% too narrow, by our tests."], "structure": {"cell": {"a": 4.515}, "sites": [["Rb", "1a", 0, 0, 0], ["Ca", "1b", 0.5, 0.5, 0.5], ["H", "3c", 0, 0.5, 0.5]], "relaxed_in": "r²SCAN", "starting_structure": "a measured one from the Crystallography Open Database"}, "values": {"net_doping_per_cm3": [1e+18, 1e+19, 1e+20, 1e+21], "seebeck_coefficient_microvolt_per_K": {"300 K": [-497, -302, -126, -32], "600 K": [-588, -391, -201, -64], "900 K": [-642, -444, -251, -92]}, "seebeck_coefficient_with_scattering_by_density_of_states_microvolt_per_K": {"300 K": [-447, -254, -92, -16], "600 K": [-538, -342, -157, -34], "900 K": [-590, -393, -202, -53]}, "conductivity_over_relaxation_time_1e18_per_ohm_m_s": {"300 K": [0.057, 0.57, 5.6, 50], "600 K": [0.055, 0.55, 5.4, 49], "900 K": [0.053, 0.53, 5.3, 48]}, "fermi_level_above_the_conduction_band_bottom_eV": {"300 K": [-0.08, -0.02, 0.07, 0.33], "600 K": [-0.23, -0.1, 0.04, 0.32], "900 K": [-0.39, -0.21, -0.01, 0.31]}, "conductivity_mass_in_electron_masses": {"300 K": [0.5, 0.5, 0.51, 0.57], "600 K": [0.51, 0.51, 0.52, 0.58], "900 K": [0.53, 0.53, 0.54, 0.59]}, "seebeck_mass_in_electron_masses": {"300 K": [1.0, 1.0, 1.0, 1.1], "600 K": [1.0, 1.0, 1.0, 1.1], "900 K": [1.1, 1.1, 1.1, 1.1]}, "highest_power_factor_over_relaxation_time_1e10_W_per_m_K2_s": {"300 K": 8.9, "600 K": 25, "900 K": 44}, "doping_at_that_power_factor_per_cm3": {"300 K": 1e+20, "600 K": 3e+20, "900 K": 5e+20}, "seebeck_coefficient_at_that_power_factor_microvolt_per_K": {"300 K": -129, "600 K": -136, "900 K": -137}, "gap_of_these_bands_eV": 4.45}, "ground_state": {"method": "r²SCAN", "program": "dft", "energy_above_hull_meV_per_atom": 9, "magnetic_order": "none"}, "notes_on_the_results": {"notes": ["The bands are r²SCAN's, corrected by a fit to HSE06's own levels at 56 k-points. Near the edges the fit misses a point that is left out of it by about 1 meV, on average.", "The bands have a gap of 4.45 eV, against a gap of 3.76 eV in r²SCAN with spin–orbit coupling.", "Within 0.3 eV of their bottom, the conduction bands have minima at M (3 valleys). Valleys with a barrier of under 15 meV between them count as one."]}, "run_times": {"this_property": ["r²SCAN+SOC single point with band energies, 5 runs (5 atoms, 5×5×5 k-mesh): from 6 s (bands at 10 k-points) to 9 s (bands at 48 k-points) on 4 vCPUs (AMD EPYC), summing to 39 s.", "Gaussian-process model of a hybrid's correction to the bands, 3 runs: 1 s each on 4 vCPUs (AMD EPYC), summing to 3 s.", "HSE06+SOC single point with band energies, 2 runs (5 atoms, 54 k-points, light settings): 14 s (bands at 20 k-points) and 17 s (bands at 28 k-points) on 16 vCPUs (AMD EPYC).", "BoltzTraP2, band interpolation and Boltzmann transport (5 atoms, 4 bands, 76 irreducible k-points): 6 s on 4 vCPUs (AMD EPYC).", "BoltzTraP2, band interpolation and search for valleys (5 atoms, 4 bands, 76 irreducible k-points): 2 s on 4 vCPUs (Intel Xeon).", "Together these used 12 vCPU-minutes."]}}